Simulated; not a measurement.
{"formula": "NiZn15", "space_group": "P-6m2", "property": "optical response and colour of a metal", "method": {"name": "r²SCAN", "program": "dft", "known_error": "In our tests on 21 metals, its reflectance near 633 nm missed the measured one by 4 percentage points in the median, but by 19 to 28 in copper, TiN and AuAl₂, and in an earlier test by 38 in VN."}, "notes": ["The spectrum is that of independent particles, without local fields or spin–orbit coupling. The free electrons' damping isn't calculated, but taken as 0.1 eV. The transitions between bands are smeared by 0.1 eV, and their lifetimes, which would smooth peaks and dips, are left out.", "A reflectance is a flat surface's at normal incidence, and the colour is that of its mirror reflection in daylight. They and ε are means over polarisations. The film is free-standing and has that mean ε, and the sunlight is AM1.5G. The sphere is far smaller than the wavelength, and a value for a range is a mean over photon energy.", "The lowest plasmon is taken as the first energy at which ε₁ rises through zero with an ε₂ under 2, or under 5 if that zero is sharp. The strongest peak of energy loss can lie far higher. Over 8 eV ε₁ often grazes zero, so the plasmon can be many eV wide, and another zero could have counted. Its energy hasn't been tested against measurement."], "values": {"unscreened_plasma_energy_of_free_electrons_eV": 6.81, "polarisation_of_plasmon_and_onset": "none, as they are those of the mean ε", "lowest_plasmon_eV": 13.66, "interband_onset_eV": null, "reflectance_percent": {"450 nm": 70, "550 nm": 72, "633 nm": 71, "650 nm": 71}, "permittivity_at_633_nm": {"ε1": -14, "ε2": 45}, "interband_ε2": {"0.5 eV": 94, "0.75 eV": 27, "1 eV": 14, "1.25 eV": 20, "1.5 eV": 48, "2 eV": 43, "3 eV": 25, "5 eV": 2.9}, "plasmonic_quality_−ε1/ε2_at_633_nm": 0.3, "colour_CIELAB": {"L*": 88, "a*": -1, "b*": 1, "C*": 1}, "sunlight_absorbed_by_an_opaque_piece_percent": 28, "daylight_through_a_10_nm_film_percent": 9, "width_of_hyperbolic_range_eV": 0.0, "absorption_of_a_small_sphere_in_water_um2_per_um3": {"400 to 700 nm": 7.0, "700 to 1350 nm": 3.6}, "mean_interband_ε2_from_800_to_2500_nm": 31}, "structure": {"cell": {"a": 5.445, "c": 8.489}, "sites": [["Ni", "1a", 0, 0, 0], ["Zn", "1b", 0, 0, 0.5], ["Zn", "2h", "1/3", "2/3", 0.2542], ["Zn", "3j", 0.4981, 0.5019, 0], ["Zn", "3k", 0.5022, 0.4978, 0.5], ["Zn", "6n", 0.8367, 0.1633, 0.2437]], "relaxed_in": "r²SCAN", "starting_structure": "a calculated one from the Alexandria database"}, "ground_state": {"method": "r²SCAN", "program": "dft", "energy_above_hull_meV_per_atom": 18, "magnetic_order": "none"}, "notes_on_the_results": {"notes": ["The mean ε₁ first rises through zero at 1.21 eV, but with an ε₂ of 20 that is too damped to count as a plasmon. The lowest zero that is sharp, or has little loss, is the plasmon at 13.66 eV.", "Up to 8 eV, the mean ε₂ of the transitions between bands has a local peak of 52 at 1.7 eV. It is already over 1 at 0.3 eV, the lowest energy that is looked at, so no onset is given. A clear window, in which it stays under 1 just above the plasmon, is looked for only where the plasmon lies under 5 eV.", "Between 0.5 and 5 eV, a small sphere of it in water absorbs with its most prominent peak at 1.20 eV, where its cross-section for each volume is 6.6 μm² per μm³ and ε is −5.6 + 17i for the polarisation that absorbs most. By 5 eV that cross-section has risen further, to 56. The sphere's plasmon needs ε₁ near −3.5 and a small ε₂.", "From 1.16 eV to 1.24 eV, ε₁ is negative for one polarisation and positive for another, and that is the widest of several such stretches. But to count as hyperbolic it has to be larger in size than ε₂ in both, and no such range is 0.05 eV wide. Within that stretch it comes nearest at 1.21 eV, where ε is −4.3 + 17i across c and 7.0 + 27i along c."]}, "run_times": {"this_property": ["r²SCAN single point with independent-particle optics (16 atoms, 320 k-points, 174 bands, k·p interpolation between the k-points): 3.1 min on 4 vCPUs (AMD EPYC)."]}}